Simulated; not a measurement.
{"formula": "MgCd7Te8", "space_group": "F-43m", "property": "point defect", "of": {"defect": "Al on Mg's site"}, "method": {"name": "r²SCAN+rVV10 supercell at one k-point, searched from several starting structures in PBEsol, corrected for its size, and set against HSE06's band edges", "program": "VASP 6.6.1, with our DFT code for the band edges and the permittivity, and pydefect 0.10.1 for the correction", "known_error": "Twenty donors' levels were 0.15 eV from measured ones on average, but the seven deeper than 0.1 eV were 0.4 off and the worst 1.4; formation energies were 0.5 eV off for Schottky and Frenkel pairs, nearly all in halides, and a like calculation of neutral oxygen vacancies was 0.8 eV off."}, "notes": ["Charges from +1 to −1 were calculated, in a supercell of 64 atoms whose images lie 13.0 Å apart. There, at one mean-value k-point, away from Γ, VASP relaxed seven defect structures with PBEsol, and then, with r²SCAN+rVV10, the best at each charge that the defect held. A relaxation stops, often at its first step in the second functional, once it is predicted to gain under 4 meV more in the first or 8 meV in the second, and that gain is counted. One that runs out of steps may have up to 50 meV left. The size correction (after Kumagai and Oba) uses a static permittivity of 9.9.", "A DX centre isn't ruled out, since the search has missed that deep state of charge −1 in other such donors. Only the nearest neighbours are listed, so longer bonds may be left out.", "The remaining notes are on the crystal's structure and ground state.", "The gap in r²SCAN+rVV10 is typically 20 to 30% too narrow, by our tests.", "With spin–orbit coupling a gap in r²SCAN+rVV10 is usually too narrow, so it needn't be nearer the real one than the gap without."], "caution": "The crystal's structure or ground state is in some doubt; see the notes after the results.", "values": {"host_band_gap_eV": 1.76, "stable_charges": [1, 0], "transition_levels": [{"charges": "+1/0", "above_valence_band_eV": 1.74, "below_conduction_band_eV": 0.02, "kind": "shallow donor"}], "formation_energy_with_fermi_level_at_valence_band_top_eV": {"+1": -0.97, "0": 0.77}, "formation_energy_with_fermi_level_in_mid_gap_eV": -0.09, "growth_for_these_energies": {"favours_the_defect": "most", "chemical_potentials_from_elements_at_0_K_eV": {"Al": 0.0, "Mg": -1.11}, "in_equilibrium_with": ["elemental Al", "solid CdTe from the Materials Project", "solid CdAl₂Te₄ from the Materials Project"]}}, "structure": {"cell": {"a": 13.013}, "sites": [["Mg", "4a", 0, 0, 0], ["Cd", "4b", 0.5, 0.5, 0.5], ["Cd", "24g", 0.0007, 0.25, 0.25], ["Te", "16e", 0.1236, 0.1236, 0.1236], ["Te", "16e", 0.625, 0.625, 0.625]], "relaxed_in": "r²SCAN+rVV10", "starting_structure": "an ordered model of a disordered alloy, made by putting other elements into a structure from the Materials Project or the Crystallography Open Database and relaxing it with the learned potential PET-OMat"}, "ground_state": {"method": "r²SCAN+rVV10", "program": "our DFT code", "energy_above_hull_meV_per_atom": 1, "magnetic_order": "none"}, "notes_on_the_results": {"notes": ["Aligned by the mean electrostatic potential, HSE06's valence-band top lies 0.23 eV below r²SCAN+rVV10's, and its conduction-band bottom 0.17 eV above r²SCAN+rVV10's, whose gap is 1.36 eV with the supercell's settings. These values leave out spin–orbit coupling, which narrows the ground state's gap by 0.26 eV. Unless it is said below, a deep level stays put while those edges move, so its depth changes by that edge's shift.", "The level (+1/0) is shallow: no deeper state of its electron was found by a search that began in PBEsol, and a hydrogen-like model with a calculated band mass of 0.12 free-electron masses binds it by roughly 0.017 eV.", "At a charge of +1, it has 4 Te at 2.66 Å, where Mg had 4 Te at 2.79 Å.", "These energies put the crystal 1 meV per atom above its competing phases of other formulas, which is within the functional's error, so it is taken as level with them, which narrows the chemical potentials' range or fixes them.", "With the Fermi level less than 0.97 eV above the valence-band top its energy is below zero, so it would form until it had pushed the Fermi level back.", "The remaining notes are on the crystal's structure and ground state.", "The ground state's band edges weren't searched for again with spin–orbit coupling, so its gap with that may be too wide."]}, "run_times": {"this_property": ["Our DFT code, r²SCAN single point, 2 runs (16 atoms): 9 s (16 k-points) and 15 s (4×4×4 k-mesh) on 4 vCPUs (AMD EPYC).", "Our DFT code, r²SCAN single point with band energies, 3 runs (16 atoms): from 10 s (16 k-points, bands at 2 k-points) to 31 s (16 k-points, bands at 22 k-points) on 4 vCPUs, summing to 62 s.", "Our DFT code, HSE06 single point (16 atoms, 3×3×3 k-mesh): 90 s on 16 vCPUs (AMD EPYC).", "Our DFT code, r²SCAN DFPT Γ-point phonons, permittivity and Born charges with their ground state (16 atoms, 4×4×4 k-mesh, 4×4×4 k-mesh for the density and further k-points of its own for the field's response): 2.1 min on 16 vCPUs (AMD EPYC).", "pydefect, finite-size charge corrections, 6 runs: 2 to 3 s each on 4 vCPUs (AMD EPYC), summing to 15 s.", "Its runs, timed or not, include those on the perfect crystal, and any on an element, but not those behind its hull of competing phases."]}}